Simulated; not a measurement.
{"formula": "RbPdUS3", "space_group": "Cmcm", "property": "band gap", "method": {"name": "HSE06, without phonons or spin–orbit coupling", "program": "dft", "known_error": "We have no test on such magnets, and in our tests on four magnetic dioxides of actinides HSE06 missed the measured gap by 0.3 eV on average."}, "notes": ["Whether the gap is direct is judged in the zone of the magnetic cell, which is twice as large as the crystal's primitive cell and folds its bands.", "Spin–orbit coupling, which is left out, splits a partly filled f shell, and may change this gap markedly.", "The remaining notes are on the crystal's structure and ground state.", "A partly filled 5f shell has several states in r²SCAN, and a calculation can end in one that is up to 0.1 eV per atom above the lowest, with another gap and another ranking of the magnetic orders.", "The ground state's moments on uranium are the spins alone, without the orbital moments that spin–orbit coupling brings. The real moments on uranium, and their order, may be quite different, or they may vanish.", "r²SCAN puts the filled 5f levels of uranium too high and the empty ones too low, so the real gap may be much wider than r²SCAN's.", "r²SCAN+rVV10 can choose the wrong magnetic order, or give one to a crystal that really has none."], "values": {"band_gap_eV": 1.09, "gap_type": "indirect", "least_direct_gap_eV": 1.28, "band_gap_with_spin_orbit_eV": null}, "structure": {"cell": {"a": 4.001, "b": 14.181, "c": 10.209}, "sites": [["Rb", "4c", 0, 0.2584, 0.25], ["Pd", "4c", 0, 0.5425, 0.25], ["U", "4a", 0, 0, 0], ["S", "4c", 0, 0.9446, 0.25], ["S", "8f", 0, 0.3771, 0.5431]], "relaxed_in": "r²SCAN+rVV10", "starting_structure": "a calculated one from the Alexandria database"}, "ground_state": {"method": "r²SCAN+rVV10", "program": "dft", "energy_above_hull_meV_per_atom": 0, "band_gap_eV": 0.47, "band_gap_with_spin_orbit_eV": 0.32, "magnetic_order": "antiferromagnetic"}, "notes_on_the_results": {"notes": ["HSE06 with spin–orbit coupling isn't set up here for magnets. The change that the coupling makes in r²SCAN+rVV10 would leave a gap of 0.94 eV, but what it does to this partly filled shell there needn't hold in HSE06."]}, "run_times": {"this_property": ["HSE06 single point with band energies, with its SCF unconverged, 2 runs (24 atoms, 12 k-points, bands at 9 k-points, spin-polarised): 3.4 to 4.0 min each on 16 vCPUs (Intel Xeon).", "PBEsol+U single point, 2 runs (24 atoms, 6 k-points, spin-polarised): 2.8 to 9.5 min each on 4 vCPUs (Intel Xeon).", "PBEsol+U search for the lowest filling of the orbitals (24 atoms, 6 k-points, spin-polarised, light settings): 20 min on 4 vCPUs (Intel Xeon).", "HSE06 single point with band energies (24 atoms, 12 k-points, bands at 9 k-points, spin-polarised): 20 min on 16 vCPUs (Intel Xeon).", "Together these used 9.4 vCPU-hours."]}}